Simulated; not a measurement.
{"formula": "KPO3", "space_group": "P2_1/c", "property": "point defect", "of": {"defect": "K vacancy", "site": ["K", "4e", 0.0746, 0.1425, 0.4198]}, "method": {"name": "r²SCAN supercell at one k-point, searched from several starting structures in PBEsol, corrected for its size, and set against HSE06's band edges", "program": "VASP 6.6.1, with our DFT code for the band edges and the permittivity, and pydefect 0.10.1 for the correction"}, "notes": ["The remaining notes are on the crystal's structure and ground state.", "The gap in r²SCAN is typically 20 to 30% too narrow, by our tests."], "caution": "Some of these results are doubtful; see the notes after them.", "structure": {"cell": {"a": 7.371, "b": 11.976, "c": 11.913, "beta": 114.96}, "sites": [["K", "4e", 0.0746, 0.1425, 0.4198], ["K", "4e", 0.2282, 0.082, 0.8784], ["K", "4e", 0.3056, 0.744, 0.9002], ["P", "4e", 0.2495, 0.171, 0.1769], ["P", "4e", 0.2825, 0.5715, 0.6541], ["P", "4e", 0.3914, 0.5549, 0.1638], ["O", "4e", 0.1037, 0.2379, 0.2045], ["O", "4e", 0.1526, 0.6617, 0.6644], ["O", "4e", 0.1614, 0.045, 0.1437], ["O", "4e", 0.2727, 0.5484, 0.0278], ["O", "4e", 0.2846, 0.5737, 0.2439], ["O", "4e", 0.3175, 0.2096, 0.0824], ["O", "4e", 0.36, 0.5768, 0.5576], ["O", "4e", 0.439, 0.1505, 0.3094], ["O", "4e", 0.4678, 0.5553, 0.79]], "relaxed_in": "r²SCAN", "starting_structure": "a measured one from the Crystallography Open Database"}, "values": {"stable_charges": null, "transition_levels": null, "formation_energy_with_fermi_level_at_valence_band_top_eV": null, "formation_energy_with_fermi_level_in_mid_gap_eV": null}, "ground_state": {"method": "r²SCAN", "program": "our DFT code", "energy_above_hull_meV_per_atom": 0, "magnetic_order": "none"}, "notes_on_the_results": {"notes": ["Charges from +1 to −1 were calculated, in a supercell of 120 atoms whose images lie 11.9 Å apart. There, at one mean-value k-point, away from Γ, VASP relaxed eight defect structures with PBEsol, and then, with r²SCAN, the best at each charge that the defect held. A relaxation stops, often at its first step in the second functional, once it is predicted to gain under 4 meV more in the first or 8 meV in the second, and that gain is counted. One that runs out of steps may have up to 50 meV left. The size correction (after Kumagai and Oba) uses a static permittivity of 4.8 to 5.5 by axis. Of three sites it is on the one that is lowest at a charge of −1, by 0.24 and 0.37 eV in PBEsol. Its other charges were started only there, and on another site its levels may differ.", "The band edges are HSE06's, by our DFT code, 7.0 eV apart. Aligned by the mean electrostatic potential, HSE06's valence-band top lies 0.84 eV below r²SCAN's, and its conduction-band bottom 0.29 eV above r²SCAN's, whose gap is 5.90 eV with the supercell's settings. Unless it is said below, a deep level stays put while those edges move, so its depth changes by that edge's shift.", "The defect's levels aren't settled, since at a charge of +1 a run didn't finish or didn't settle.", "The study goes on without counting those runs of the defect, so none of the numbers below is settled. That leaves no calculated state at a charge of +1, though one there may be stable. It may lie far lower, so any formation energy below may be far too high, and any charge beyond those that were calculated is a guess. As the Fermi level rises through the gap, the defect's charge goes from 0 to −1. (0/−1) lies 2.19 eV above the valence-band top and 4.85 eV below the conduction-band bottom: its hole traps itself on a pair of O that were 3.77 Å apart. That comes from the closed shell's own orbital, counted from the band edge, which avoids the self-interaction that spreads such a carrier. This level moves with that edge, so HSE06's shift is no part of its depth.", "At a charge of −1, its 6 nearest O (at first 2.67 to 3.09 Å away) move by up to 0.4 Å outwards. At a charge of 0 the defect has the trapped hole. It is shared by two O, which close from 3.77 to 2.26 Å and hold 56% and 27% of its orbital.", "Formation energy, not settled: −0.51 eV with the Fermi level in mid-gap (0.83 eV at the valence-band top and −4.03 eV at the conduction-band bottom), under the conditions of growth that favour the defect most, with a chemical potential, counted from the element at 0 K, of −4.15 eV for K, in equilibrium with O₂ gas at 1000 K and 1 bar and solid K₂P₄O₁₁ from our own calculations. Under the conditions that favour it least, it costs 2.09 eV more. Where the energy is below zero, the defect would form until it had moved the Fermi level.", "At a charge of 0 the defect can capture an electron from the conduction-band bottom, which frees 4.85 eV. Its luminescence isn't settled, since its levels aren't, so these numbers are only for information. The atoms then move, by 10.0 amu^½ Å in mass-weighted distance, and give 2.25 eV to phonons, so the emission peaks at 2.60 eV. Of that relaxation, 0.41 eV is the correction for the cell's size, mostly for the ions' polarisation beyond it. The motion and its forces are only those within the cell. By the forces that set off that motion, the phonons' mean energy is 73 meV, and so the Huang–Rhys factor is 31. That makes the band 0.96 eV wide at half its height in the cold, and 1.01 eV at 300 K. The two states' parabolas cross 0.75 eV up, which is the classical barrier to capture without light. Any error in HSE06's gap passes into these energies.", "At a charge of +1 at least one starting structure didn't settle, or rearranged the whole cell, and is left out.", "Another form of this crystal is 5 meV per atom lower, so this one may be unstable to a distortion that this supercell can't hold."], "on_the_method": {"known_error": "This sort of defect wasn't checked systematically, but donors' levels deeper than 0.1 eV were 0.4 eV from measured ones on average, and anion vacancies' 0.6 eV; formation energies were 0.5 eV off for Schottky and Frenkel pairs, nearly all in halides, and a like calculation of neutral oxygen vacancies was 0.8 eV off."}}, "run_times": {"this_property": ["Our DFT code, r²SCAN single point (60 atoms, 12 k-points): 10 s on 16 vCPUs (Intel Xeon).", "Our DFT code, HSE06 single point with band energies (60 atoms, 6 k-points, bands at 1 k-point): 5.4 min on 32 vCPUs (AMD EPYC).", "Our DFT code, r²SCAN single point with band energies (60 atoms, 24 k-points, bands at 4 k-points): 31 s on 16 vCPUs (Intel Xeon).", "Our DFT code, r²SCAN DFPT Γ-point phonons, permittivity and Born charges with their ground state (60 atoms, 12 k-points, further k-points of its own for the field's response): 4.8 min on 16 vCPUs (Intel Xeon).", "pydefect, finite-size charge corrections, 15 runs: 2 to 4 s each on 4 vCPUs (AMD EPYC), summing to 38 s.", "Its runs, timed or not, include those on the perfect crystal, and any on an element, but not those behind its hull of competing phases."]}}